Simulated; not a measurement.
{"formula": "Na3Cd2RuO6", "space_group": "C2/m", "property": "orbital make-up of the electronic states", "method": {"name": "r²SCAN, with Löwdin's projections of the states", "program": "our DFT code", "known_error": "In our tests on 61 crystals, our DFT code and VASP agreed within 0.05 eV on a centre and 1 point on a share nine times in ten, but another choice of orbitals often changes a share by 10 to 60% of itself, and typically moves a centre by 0.1 eV, or by 0.3 for an early metal's d and 0.7 for a metal's p."}, "notes": ["Our DFT code projects the states on free atoms' orbitals, made orthogonal by Löwdin's method, and our own script averages over energy, so counts and shares are approximate.", "A shell's centre is the mean energy of the middle 80% of its filled states, over all its element's atoms, and its marks are the means around their 10% and 90% points. Its count includes its share of the bonds, so a formally empty shell has one too.", "What a shell has below the lowest energy that is counted, as in the 2s bands of N, O and F, is left out, so its count can be short.", "In our tests against measurement (in arXiv:1505.05245 and arXiv:2007.11150), r²SCAN put the d states of Zn and Cd 1.6 to 3.2 eV too high.", "Energies are from the valence-band top, and states are counted down to −12 eV, or −17 for Cd 4d. A shell may have gaps between its marks, so its centre is a mean and needn't be a level. Weight in a distant band can pull a mark far out, and the centre too.", "The shares of the highest filled and the lowest empty state are means over any states that are degenerate with them. Those within 0.3 eV can differ, since a flatter band nearby can outweigh that state.", "The rest of the states lies in shells that aren't named, such as most elements' outer s, or in no orbital, as between the atoms. Most metals' empty p shells aren't projected on, so their neighbours' counts and shares take in part of that weight.", "The remaining notes are on the crystal's structure and ground state.", "r²SCAN can choose the wrong magnetic order, or give one to a crystal that really has none."], "caution": "The crystal's structure or ground state is in some doubt; see the notes after the results.", "structure": {"cell": {"a": 5.658, "b": 9.763, "c": 5.675, "beta": 109.98}, "sites": [["Na", "2a", 0, 0, 0], ["Na", "4g", 0, 0.3337, 0], ["Cd", "4h", 0, 0.1671, 0.5], ["Ru", "2d", 0, 0.5, 0.5], ["O", "4i", 0.2821, 0, 0.707], ["O", "8j", 0.2162, 0.3552, 0.7158]], "relaxed_in": "r²SCAN", "starting_structure": "a calculated one, made by putting other elements into a structure from the Materials Project or the Crystallography Open Database and relaxing it with the learned potential PET-OMat"}, "values": {"filled_shells": {"Cd 4d": {"electrons_per_atom": 9.9, "centre_eV": -6.81, "lower_mark_eV": -7.1, "upper_mark_eV": -5.1}, "Ru 4d": {"electrons_per_atom": 5.5, "centre_eV": -3.88, "lower_mark_eV": -5.8, "upper_mark_eV": -0.4}, "O 2p": {"electrons_per_atom": 5.1, "centre_eV": -2.34, "lower_mark_eV": -5.3, "upper_mark_eV": -0.5}}, "shares_within_0.3_eV_of_the_valence_band_top_percent": {"O 2p": 67, "Ru 4d": 24, "Cd 4d": 4, "the rest": 4}, "shares_within_0.3_eV_of_the_conduction_band_bottom_percent": {"Ru 4d": 64, "O 2p": 27, "the rest": 9}, "shares_of_the_highest_filled_state_percent": {"O 2p": 65, "Ru 4d": 28, "Cd 4d": 4, "the rest": 4}, "shares_of_the_lowest_empty_state_percent": {"Ru 4d": 66, "O 2p": 21, "the rest": 12}}, "ground_state": {"method": "r²SCAN", "program": "our DFT code", "energy_above_hull_meV_per_atom": 12, "magnetic_order": "antiferromagnetic"}, "notes_on_the_results": {"notes": ["The remaining notes are on the crystal's structure and ground state.", "A non-collinear magnetic order, of which none was calculated, is likely to be lower.", "Without a U, the gap in r²SCAN of a compound with moments on an open d shell can be several times too narrow.", "The ground state leaves out spin–orbit coupling, which is strong on Ru, and can change or remove the moments, and with them the order and any gap."]}, "run_times": {"this_property": ["Our DFT code, r²SCAN single point with density of states (24 atoms, 75 k-points, 660-point k-mesh for the density of states, spin-polarised): 3.1 min on 16 vCPUs (Intel Xeon)."]}}